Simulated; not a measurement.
{"formula": "Ti2NbSn", "space_group": "Ama2", "property": "magnetic ground state among collinear orders", "method": {"name": "r²SCAN", "program": "dft", "known_error": "On metals with no moment on V to Ni or in an f shell in our tests, it told rightly whether a magnet has a net moment or is an antiferromagnet in 4 of 7, gave moments to 7 of 18 that have no magnetic order, and made weak magnets' moments several times too large. Its competing phases and elements may have used any of our builds. Put on one zero, their energies agreed within 0.13 meV per atom in nine of ten, but about one magnetic run in fifty ended in another state."}, "notes": ["The moments are spins alone, and a site's is that within a sphere whose radius is about 0.4 of its atom's shortest bond.", "A label such as Ti1 counts that element's sites, in the structure's order.", "The values with spin–orbit coupling rest on a further run, with no atom moved and the spins started along c. All the others leave it out.", "The polarisation is averaged over about 0.1 eV.", "r²SCAN can give a metal moments that are too large, or that the real one lacks, and can choose the wrong order."], "caution": "Some of these results are doubtful; see the notes after them.", "values": {"magnetic_order": "ferromagnetic", "kind_of_order_is_decided_in_this_method": true, "net_moment_μB_per_formula_unit": 1.58, "magnetisation_T": 0.25, "site_moments_μB": {"Ti1": 0.75, "Ti2": 0.38, "Nb": -0.03}, "spin_polarisation_at_fermi_level_percent": 20, "with_spin_orbit": {"sizes_of_spin_moments_μB": {"Ti": {"from": 0.39, "to": 0.76}}, "net_spin_moment_μB_per_formula_unit": 1.62}, "without_it_on_the_same_k_points": {"sizes_of_spin_moments_μB": {"Ti": {"from": 0.39, "to": 0.76}}, "net_spin_moment_μB_per_formula_unit": 1.62}, "list_of_orders": [{"order": "parallel spins", "energy_meV_per_magnetic_atom": 0}, {"order": "spins opposed in half of the Ti1–Ti1 pairs at 2.66 Å, none of the Ti1–Ti2 pairs at 3.17 Å, none at 3.30 Å and none of the Ti1–Ti1 pairs at 5.24 Å (0.5 μB on only 3/4 of the Ti)", "energy_meV_per_magnetic_atom": 11.7}, {"order": "spins opposed in none of the Ti1–Ti1 pairs at 2.66 Å, all of the Ti1–Ti2 pairs at 3.17 Å, none at 3.30 Å and all of the Ti1–Ti1 pairs at 5.24 Å (0.4 μB on Ti)", "energy_meV_per_magnetic_atom": 21}, {"order": "spins opposed in all of the Ti1–Ti1 pairs at 2.66 Å and all at 5.24 Å (0.3 μB on only half of the Ti)", "energy_meV_per_magnetic_atom": 31}]}, "structure": {"cell": {"a": 5.311, "b": 7.416, "c": 7.416}, "sites": [["Ti", "4a", 0, 0, 0], ["Ti", "4b", 0.25, 0.1293, 0.3862], ["Nb", "4b", 0.25, 0.3789, 0.1359], ["Sn", "4b", 0.25, 0.255, 0.7579]], "relaxed_in": "r²SCAN", "starting_structure": "a calculated one from the Open Quantum Materials Database"}, "ground_state": {"method": "r²SCAN", "program": "dft", "energy_above_hull_meV_per_atom": 56}, "notes_on_the_results": {"notes": ["By their coarse meshes of k-points, the list's energies can be several meV off.", "The crystal lies 56 meV per atom above another structure of this formula, one from OQMD in space group Cmcm.", "This is the lowest state found from 11 collinear starts. The list's distances and energies, per Ti, are from rougher runs with fewer k-points, on the structure relaxed from parallel spins. With the two compared states relaxed and with the full k-points, the best other state lies 10.1 meV per Ti higher. The list leaves out further states, from +25 up."]}}